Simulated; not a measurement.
{"material": "Dy on AlN(0001)", "family": "contacts to nitride semiconductors", "design": {"semiconductor": "AlN", "face": "(0001)", "contact": "Dy"}, "name": "Dy on AlN(0001)", "semiconductor": "AlN", "semiconductor_face": "(0001)", "contact": "Dy", "contact_structure": "hcp", "contact_space_group": "P6_3/mmc", "spin": "none, so any magnetic order is left out", "terminating_element": null, "segregated_element": null, "method": "Periodic cells of alternating semiconductor and contact, each with two interfaces and its own orientation of the contact, which takes the strain. The learned potential PET-MAD chose each cell's endings and arrangement. Our DFT code then relaxed all but the semiconductor's middle in r²SCAN (PAW, 480 eV). That build's own runs of the bulk crystals set its energies and levels against tables of the crystals' lattices, energies of formation and HSE06 band edges. Those tables and the comparison with measurements were made beforehand, with older builds of our DFT code. A barrier joins r²SCAN's Fermi level to the bulk's HSE06 band edges through the electrostatic potential in that middle, with spin–orbit coupling in the valence edge. It is the named face's, and the interface energy is the mean of that face's and the opposite one's. The interface energy is against the bulk semiconductor and the strained contact, whose strain energy is r²SCAN's, at the chemical potentials given, which are in the middle of any range that is left free, and against the pure element for any added atoms. What any stress in that crystal adds to their difference is taken out. The comparison with measurements doesn't test that strain energy. The interface energy with no reservoir has each cell at the potentials that favour it least, of those that the two crystals allow. A relaxation has settled once its forces are under 0.12 eV/Å and the next step promises under 0.03 eV, or once they are under 0.35 eV/Å and two steps have gained under 0.03 eV.", "check_against_measurements": {"summary": "This method failed its comparison with measurements on such contacts. Against published electron barriers of 13 contacts on GaN and AlN, it was 1.16 eV off (root mean square), though studies of n-type and p-type layers differ by more than that among themselves. Within one study, the difference between two contacts was 1.00 eV off, which is worse than the 0.42 eV of predicting none. AlGaN₂, BN, most compounds and interface energies are unchecked. That comparison came before the search was made to favour stoichiometric faces, and a rerun of most of its cases was still worse than predicting none. The calculated gaps of GaN and AlN are 3.15 and 5.61 eV, against a measured 3.43 (Liu et al., MRS Proceedings) and 6.02 (Physical Review B 82, 075208, 2010). So these values are this method's, and aren't known to be a real contact's.", "properties": {}}, "notes": ["with one cell, the barrier is that of the arrangement found, and another search could give a different one", "on this polar face the barrier is rough, as the potential's slope in the semiconductor's middle is followed in a straight line to the face", "the 4f electrons of Dy are held in the core, as for a trivalent atom", "every interface is clean and at 0 K; the search lets the outer 3 to 4 Å of each crystal mix, which for a reactive metal can take up most or all of the contact, as that may be only 11 Å thick", "the search is short and can miss the lowest arrangement, and the barriers have no image lowering or band bending", "the k-mesh is shifted to leave out the zone's centre, so states at a band's very edge aren't sampled; a negative barrier means that the Fermi level lies in the band, and its size is rough", "VASP supplied the band edges' small steps from the k-mesh to the true extrema, and the spin–orbit shift", "the learned potential was given Y in place of Dy", "in choosing the cells, any more or less N than a stoichiometric face has was priced at whichever end of the semiconductor's range of chemical potentials favours it least", "the search could add or remove outer atoms, so the element that meets the contact needn't be the one that usually ends this face"], "caution": "Some of these results are doubtful; see the notes after them.", "electron_barrier_eV": 1.42, "hole_barrier_eV": 4.19, "hse06_band_gap_eV": 5.61, "interface_energy_J_per_m2": 0.09, "interface_energy_with_no_reservoir_J_per_m2": 1.26, "values_are": "means over the cells", "cells_without_a_result": 0, "barrier_standard_error_eV": 0.27, "barrier_standard_error_is": "from the 0.27 eV by which such a contact's cells usually scatter", "chemical_potentials_against_the_elements_eV": {"Al": -1.63, "N": -1.63, "Dy": 0.0}, "cells": [{"contact_face": "(0001)", "contact_strains_percent": [-1.2, -1.2], "area_angstrom2": 33.4, "formula": "Al36Dy15N39", "electron_barrier_eV": 1.42, "hole_barrier_eV": 4.19, "interface_energy_J_per_m2": 0.09, "rough_electron_barrier_at_the_opposite_face_eV": 2.07, "k_mesh": [6, 6, 1], "largest_force_eV_per_angstrom": 0.29, "relaxation_settled": true, "thickest_mixed_layer_angstrom": 0.0, "contact_atoms": 15, "contact_atoms_over_3.6_angstrom_from_the_semiconductors": 9, "structure_from_the_learned_potential": {"lattice_angstrom": [[6.212, 0.0, 0.0], [-3.106, 5.38, 0.0], [-3.089, 1.806, 37.487]], "species": ["Dy", "Dy", "Dy", "Dy", "Dy", "Dy", "N", "N", "N", "N", "Al", "Al", "Al", "Al", "N", "N", "N", "N", "Al", "Al", "Al", "Al", "N", "N", "N", "N", "Al", "Al", "Al", "Al", "N", "N", "N", "N", "Al", "Al", "Al", "Al", "N", "N", "N", "N", "Al", "Al", "Al", "Al", "N", "N", "N", "N", "Al", "Al", "Al", "Al", "N", "N", "N", "N", "Al", "Al", "Al", "Al", "N", "N", "N", "N", "Al", "Al", "Al", "Al", "N", "N", "N", "Al", "N", "Al", "Al", "Al", "N", "N", "N", "Dy", "Dy", "Dy", "Dy", "Dy", "Dy", "Dy", "Dy", "Dy"], "cartesian_positions_angstrom": [[2.625, 0.862, -15.26], [2.588, 4.524, -15.259], [-0.565, 2.662, -15.261], [1.544, 2.682, -12.515], [-1.559, 4.474, -12.406], [4.652, 0.886, -12.149], [0.002, 5.374, -10.38], [4.654, 2.685, -10.381], [-0.001, 0.002, -10.379], [1.552, 2.688, -10.279], [0.014, 1.802, -9.668], [1.555, 4.463, -9.666], [3.087, 1.798, -9.669], [-1.554, 4.48, -9.623], [-0.006, 1.79, -7.792], [1.553, 4.487, -7.791], [3.11, 1.789, -7.793], [-1.554, 4.482, -7.77], [1.552, 2.688, -7.174], [3.112, 0.002, -7.159], [4.658, 2.681, -7.159], [6.205, 0.003, -7.159], [-0.001, -0.001, -5.282], [-1.554, 2.688, -5.282], [3.106, -0.001, -5.282], [1.552, 2.689, -5.29], [1.552, 4.481, -4.669], [3.104, 1.793, -4.669], [-1.554, 4.482, -4.669], [0.0, 1.793, -4.669], [1.553, 4.483, -2.781], [3.106, 1.793, -2.781], [-1.553, 4.483, -2.781], [0.0, 1.793, -2.781], [0.0, 0.0, -2.193], [-1.553, 2.69, -2.193], [3.106, 0.0, -2.193], [1.553, 2.69, -2.193], [0.0, 0.0, -0.294], [-1.553, 2.69, -0.294], [3.106, 0.0, -0.294], [1.553, 2.69, -0.294], [1.553, 4.483, 0.294], [3.106, 1.793, 0.294], [-1.553, 4.483, 0.294], [0.0, 1.793, 0.294], [1.553, 4.483, 2.193], [3.106, 1.793, 2.193], [-1.553, 4.483, 2.193], [0.0, 1.793, 2.193], [0.0, 0.0, 2.781], [-1.553, 2.69, 2.781], [3.106, 0.0, 2.781], [1.553, 2.69, 2.781], [0.004, -0.011, 4.707], [-1.545, 2.699, 4.708], [3.094, 0.002, 4.707], [1.553, 2.69, 4.669], [1.544, 4.471, 5.243], [3.1, 1.808, 5.243], [-1.553, 4.483, 5.288], [0.016, 1.792, 5.244], [0.036, 1.776, 7.141], [1.521, 4.464, 7.14], [3.106, 1.833, 7.14], [-1.551, 4.484, 7.33], [4.697, 2.606, 7.709], [6.122, 0.011, 7.71], [3.161, 0.076, 7.71], [1.554, 2.692, 7.802], [-1.428, 2.646, 9.624], [3.084, 0.129, 9.625], [3.008, 5.296, 9.624], [-1.551, 4.483, 9.521], [1.553, 2.691, 9.72], [3.183, 1.943, 10.354], [1.389, 4.476, 10.356], [0.091, 1.654, 10.354], [3.529, 2.533, 12.166], [0.428, 1.061, 12.167], [0.705, 4.482, 12.168], [-1.553, 4.487, 12.701], [1.554, 2.693, 13.162], [4.66, 0.9, 13.174], [2.59, 0.871, 16.425], [-0.518, 2.712, 16.428], [2.63, 4.483, 16.424], [1.568, 2.692, 19.286], [-1.538, 4.486, 19.321], [4.673, 0.899, 19.293]]}, "structure_relaxed_in_r2scan": {"lattice_angstrom": [[6.212, 0.0, 0.0], [-3.106, 5.38, 0.0], [-3.08, 1.835, 37.268]], "species": ["Dy", "Dy", "Dy", "Dy", "Dy", "Dy", "N", "N", "N", "N", "Al", "Al", "Al", "Al", "N", "N", "N", "N", "Al", "Al", "Al", "Al", "N", "N", "N", "N", "Al", "Al", "Al", "Al", "N", "N", "N", "N", "Al", "Al", "Al", "Al", "N", "N", "N", "N", "Al", "Al", "Al", "Al", "N", "N", "N", "N", "Al", "Al", "Al", "Al", "N", "N", "N", "N", "Al", "Al", "Al", "Al", "N", "N", "N", "N", "Al", "Al", "Al", "Al", "N", "N", "N", "Al", "N", "Al", "Al", "Al", "N", "N", "N", "Dy", "Dy", "Dy", "Dy", "Dy", "Dy", "Dy", "Dy", "Dy"], "cartesian_positions_angstrom": [[2.627, 0.844, -15.199], [2.591, 4.526, -15.199], [-0.58, 2.655, -15.2], [1.551, 2.689, -12.492], [-1.557, 4.48, -12.386], [4.657, 0.891, -12.174], [0.003, 5.376, -10.315], [4.654, 2.689, -10.316], [0.001, 0.004, -10.314], [1.553, 2.69, -10.232], [0.01, 1.803, -9.663], [1.555, 4.469, -9.662], [3.092, 1.798, -9.663], [-1.553, 4.483, -9.601], [-0.006, 1.79, -7.756], [1.554, 4.49, -7.755], [3.112, 1.79, -7.756], [-1.553, 4.484, -7.734], [1.553, 2.69, -7.183], [3.113, 0.004, -7.161], [4.659, 2.683, -7.161], [6.206, 0.004, -7.161], [-0.001, 0.001, -5.262], [-1.553, 2.688, -5.262], [3.107, 0.0, -5.262], [1.553, 2.69, -5.276], [1.553, 4.481, -4.683], [3.104, 1.794, -4.683], [-1.553, 4.483, -4.683], [0.002, 1.794, -4.683], [1.553, 4.483, -2.781], [3.106, 1.793, -2.781], [-1.553, 4.483, -2.781], [0.0, 1.793, -2.781], [0.0, 0.0, -2.193], [-1.553, 2.69, -2.193], [3.106, 0.0, -2.193], [1.553, 2.69, -2.193], [0.0, 0.0, -0.294], [-1.553, 2.69, -0.294], [3.106, 0.0, -0.294], [1.553, 2.69, -0.294], [1.553, 4.483, 0.294], [3.106, 1.793, 0.294], [-1.553, 4.483, 0.294], [0.0, 1.793, 0.294], [1.553, 4.483, 2.193], [3.106, 1.793, 2.193], [-1.553, 4.483, 2.193], [0.0, 1.793, 2.193], [0.0, 0.0, 2.781], [-1.553, 2.69, 2.781], [3.106, 0.0, 2.781], [1.553, 2.69, 2.781], [0.003, -0.01, 4.687], [-1.545, 2.697, 4.687], [3.095, 0.002, 4.688], [1.552, 2.69, 4.665], [1.544, 4.474, 5.264], [3.103, 1.806, 5.263], [-1.554, 4.482, 5.303], [0.012, 1.788, 5.264], [0.03, 1.775, 7.152], [1.521, 4.467, 7.151], [3.109, 1.829, 7.149], [-1.55, 4.484, 7.248], [4.696, 2.634, 7.735], [6.146, -0.004, 7.734], [3.137, 0.062, 7.736], [1.555, 2.69, 7.828], [-1.431, 2.641, 9.625], [3.091, 0.127, 9.626], [3.004, 5.302, 9.623], [-1.552, 4.484, 9.706], [1.553, 2.69, 9.731], [3.181, 1.944, 10.395], [1.388, 4.472, 10.397], [0.094, 1.654, 10.397], [3.535, 2.539, 12.179], [0.434, 1.049, 12.18], [0.693, 4.48, 12.179], [-1.552, 4.482, 12.879], [1.554, 2.69, 13.212], [4.66, 0.896, 13.229], [2.594, 0.892, 16.444], [-0.52, 2.748, 16.445], [2.646, 4.517, 16.446], [1.574, 2.718, 19.213], [-1.532, 4.512, 19.271], [4.679, 0.927, 19.217]]}}], "notes_on_the_results": {"notes": ["in cell 1 the two interfaces together hold much more N than the semiconductor's formula gives, as the search could add and remove atoms; a real contact with less N to draw on could have another barrier", "a thin film of so reactive a metal may not keep the strain whose energy is taken out of the interface energy, and that strain energy is worth about 0.01 J/m², or 1% of a typical 1 J/m²", "the search could add or remove atoms at the chemical potentials given, as if from a reservoir, and the interface energy includes what that gained; had the two crystals been their only source, with pure elements left over, the same cells would give 1.26 J/m², or less if those elements reacted in turn", "the bulk lattices, and any relaxation that isn't's, with its printed forces, are from older builds, which hold a lanthanide's 4f shell in the core by other PAW files: pslibrary's, with an added f projector"]}, "run_times": ["structure search with the learned potential PET-MAD (90 atoms): 277 s on 16 vCPUs (Intel Xeon).", "r²SCAN relaxation in our DFT code (90 atoms): 151 s on 16 vCPUs (AMD EPYC).", "r²SCAN single point of a contact's cell in our DFT code (90 atoms): 53 s on 16 vCPUs (AMD EPYC).", "r²SCAN single point of the bulk semiconductor in our DFT code (4 atoms): 5 s on 16 vCPUs (Intel Xeon).", "r²SCAN single points of the bulk references in our DFT code (4 atoms): 5 s on 8 vCPUs (AMD EPYC).", "r²SCAN single points of the bulk references in our DFT code, 3 runs (1 to 2 atoms): 4 to 7 s each on 16 vCPUs (AMD EPYC).", "r²SCAN relaxation of the bulk contact, strained and unstrained, in our DFT code (2 atoms): 24 s on 4 vCPUs (Intel Xeon)."]}